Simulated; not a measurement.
{"material": "amorphous HfO₂", "defect": "V in place of Hf", "method": "These results are calculated by density functional theory, in the hybrid HSE06 unless a key names another functional. The film is modelled by 6 periodic cells, with no surface, which were chosen from 12 for a low energy and a wide gap. First the learned potential PET-MAD-S 1.6 quenched them from the melt at about 70 K/ps, with springs to keep hot anions from pairing. r²SCAN then aged each by keeping whichever of over 100 local disturbances lowered it, and r²SCAN+rVV10 relaxed it to zero stress. Plain r²SCAN then relaxed its atoms once more. Each site is a random Hf atom of a cell. The film only relaxes about the defect, and isn't melted or annealed with it, so an impurity that was there during growth may be bonded otherwise. Our plane-wave PAW DFT code relaxed each charge at fixed volume and spin, first in r²SCAN (500 eV) from distorted starts and from the neighbouring charges' structures, and then in HSE06 (450 eV) from the best of those, at Γ. Spin–orbit coupling and zero-point motion are left out. Charged cells have Kumagai and Oba's correction, and vertical levels that of Gake et al., both in our own code, with the film's dielectric constants from perturbation theory in r²SCAN, at Γ in one to three of its cells.", "known_error": "In our tests, mostly on vacancies, H and main-group guests in oxides and nitrides, a site's thermodynamic level in HSE06 moved by 0.05 eV in VASP at the same structures (root mean square), by 0.2 in a cell four times as large, and by 0.2 with 60% more starts, which moved a mean of six sites by 0.1. Most hardly moved, and a few by 1 eV or more. Those starts moved HSE06's vertical levels by 0.4 eV, and formation energies in both HSE06 and r²SCAN by 0.2, apart from two sites in Si₃N₄. Where we compared them, HSE06's gaps of such cells lay from about 1.5 eV under measured ones (SiO₂ and AlN) to about 1 over (Nb₂O₅), so whether a level near an edge is in a real film's gap isn't settled.", "check_against_measurements": "In HSE06, eleven vertical levels in amorphous oxides were 0.9 eV from measured absorption, photoemission and detrapping energies (root mean square), which misses our bar of 0.6, though an absorption also has the attraction that these leave out. The error in a change was 1.2 eV, against 2.1 for predicting none. HSE06's thermodynamic levels in two silicate glasses failed against redox potentials in melts: under 80% of pairs were in order, and changes were worse than predicting none. A melt compensates each charge and these cells don't, and the errors follow the defect's charge, by about 1 eV for each unit.", "definitions": "A level is the Fermi level at which two relaxed charges are equal in energy, whatever barrier lies between them. A vertical level keeps the atoms of its first charge, and has no attraction between electron and hole. Each method's edges are its own highest filled and lowest empty levels of the same cell with nothing added. They can be tail states, and they and the film's own traps can lie on the miscoordinated atoms that a fast quench leaves. U is the level at which a charge gains an electron less that at which it loses one. It is given only at sites where every carrier is on or beside the defect, and the spin on the V changes in both steps with no bond between anions made or broken, so its mean needn't be the difference of the mean levels. A carrier counts as spread if under about half of it lies in a sphere of 15 atoms' volume. So small a cell can't hold a shallow, hydrogen-like state. A state with no unpaired electron is spin-restricted. Each method has its own state of each charge, which is the lowest that it found, except that one with a spread carrier has to be 0.7 eV lower to count, and one with a carrier trapped elsewhere 0.5 eV. Charges that weren't tried can be lower, as the film itself can trap further carriers. A bond is any contact within 0.45 Å of the covalent radii's sum that no third atom bridges at over 80°. Formation energies have the Fermi level at the method's own valence edge, and exchange atoms with bcc V and hcp Hf. They leave out what the glass itself gained, where undoing the defect shows a gain. If the V held all the change, its formal valence would be the charge plus 4. An atom's spin or share is that in its Voronoi cell.", "charges_tried": ["+1", "0", "−1", "−2"], "site": "6 of 6", "place_angstrom": [10.1, 7.27, 6.88], "bonds_of_the_Hf_that_was_there_in_r2scan": "O at 1.99, O at 2.00, O at 2.08, O at 2.09, O at 2.14, O at 2.26, O at 2.46 Å", "the_host_cells_atoms_by_number_of_bonds_in_r2scan": {"Hf": {"5": 1, "6": 12, "7": 19, "8": 4}, "O": {"2": 3, "3": 42, "4": 25, "5": 2}}, "structure_before_relaxing_made_from_the_r2scan_host": {"lattice_angstrom": [[11.318, 0.218, -0.187], [0.216, 10.967, -0.018], [-0.187, -0.018, 10.689]], "positions_angstrom": {"Hf1": [10.08, 7.34, -0.16], "Hf2": [4.22, 4.71, 1.27], "Hf3": [3.18, 8.56, 7.41], "Hf4": [4.3, 5.72, 5.97], "Hf5": [0.74, 1.91, 9.26], "Hf6": [3.31, 7.65, 10.53], "Hf7": [9.92, 6.94, 3.65], "Hf8": [4.31, 1.42, 3.61], "Hf9": [8.03, 4.73, 6.18], "Hf10": [7.99, 10.23, 10.1], "Hf11": [1.18, 5.61, 9.34], "Hf12": [7.8, 1.91, 4.42], "Hf13": [5.63, 3.45, 8.88], "Hf14": [8.94, 9.8, 5.06], "Hf15": [10.22, 3.78, 3.94], "Hf16": [-0.33, 9.79, 8.67], "Hf17": [8.78, 4.35, 9.51], "Hf18": [6.71, 10.39, 2.45], "Hf19": [6.57, 7.14, 8.35], "Hf20": [2.04, 3.28, 3.38], "Hf21": [1.45, 6.5, 2.17], "Hf22": [1.15, 5.49, 5.66], "Hf23": [7.9, 4.55, 2.11], "Hf24": [3.75, 8.6, 3.21], "Hf25": [6.62, 7.55, 4.53], "Hf26": [10.22, 2.08, 1.03], "Hf27": [1.9, 0.21, 1.03], "Hf28": [3.78, 1.9, 6.77], "Hf29": [4.54, -0.04, 9.56], "Hf30": [0.54, 1.5, 5.99], "Hf31": [6.94, 7.34, 1.05], "Hf32": [6.18, 10.42, 6.59], "Hf33": [1.08, 9.06, 5.13], "Hf34": [10.05, 9.96, 1.89], "Hf35": [8.76, 1.84, 7.6], "O36": [9.69, 5.17, 2.56], "O37": [3.11, 9.21, 5.15], "O38": [9.78, 5.43, 5.28], "O39": [1.72, 8.12, 3.36], "O40": [7.88, 0.41, 6.14], "O41": [3.01, 9.28, 1.21], "O42": [3.91, 9.16, 9.28], "O43": [-0.02, 0.03, 1.91], "O44": [1.46, 3.71, 9.03], "O45": [4.67, 6.93, 7.61], "O46": [5.22, 1.12, 5.49], "O47": [6.82, 5.11, 8.75], "O48": [8.09, 9.11, 1.48], "O49": [5.84, 8.35, 2.53], "O50": [0.67, 3.43, 5.29], "O51": [7.43, 2.56, 8.99], "O52": [6.85, 9.63, 4.55], "O53": [2.89, 4.73, 4.82], "O54": [10.83, 1.2, 7.48], "O55": [6.56, 8.44, 6.69], "O56": [8.64, 3.49, 0.59], "O57": [6.64, 10.46, 8.54], "O58": [4.18, 3.32, 2.84], "O59": [8.41, 6.46, 7.53], "O60": [6.31, 1.42, 3.07], "O61": [10.65, 7.96, 8.67], "O62": [4.65, 7.15, 4.48], "O63": [10.56, 7.67, 1.81], "O64": [8.84, 0.55, 0.82], "O65": [4.28, 10.51, 7.26], "O66": [7.81, 4.04, 4.18], "O67": [8.43, 6.07, 0.42], "O68": [6.09, 5.48, 1.71], "O69": [6.28, 10.68, 0.41], "O70": [13.85, 1.58, 2.38], "O71": [8.97, 2.56, 2.78], "O72": [8.68, 7.77, 5.19], "O73": [9.27, 3.87, 7.57], "O74": [4.69, 10.48, 3.01], "O75": [0.48, 5.53, 3.71], "O76": [0.31, 5.68, 7.47], "O77": [3.1, 5.57, 10.33], "O78": [8.67, 10.98, 3.39], "O79": [-0.68, 5.29, -0.74], "O80": [1.95, 1.55, 7.47], "O81": [4.43, 3.86, 7.11], "O82": [10.03, 2.55, 9.59], "O83": [2.17, 4.61, 1.87], "O84": [4.95, 3.51, 10.67], "O85": [4.87, 1.65, 8.45], "O86": [10.4, 9.15, 3.78], "O87": [9.76, 2.22, 5.3], "O88": [2.78, 1.97, 4.98], "O89": [3.51, 6.84, 1.9], "O90": [2.57, 6.8, 6.28], "O91": [0.65, 10.94, 4.84], "O92": [10.21, 9.42, -0.15], "O93": [1.0, 6.91, 0.3], "O94": [5.38, 7.29, 10.3], "O95": [8.98, 0.03, 8.69], "O96": [7.32, 2.83, 6.29], "O97": [11.37, 7.46, 5.24], "O98": [12.01, 2.19, 11.05], "O99": [2.2, 7.41, 8.86], "O100": [10.13, 9.39, 6.61], "O101": [0.15, 2.76, 2.81], "O102": [7.8, 8.15, 9.74], "O103": [3.03, 0.9, 10.38], "O104": [7.86, 6.76, 3.06], "O105": [1.33, 9.34, 7.2], "O106": [0.72, -0.22, 9.83], "O107": [6.39, 5.84, 5.77], "V108": [10.1, 7.27, 6.88]}}, "gap_in_hse06_ev": 5.61, "gap_in_r2scan_ev": 4.49, "levels": [{"charges": "+1/0", "above_valence_edge_in_hse06_ev": 1.76, "below_conduction_edge_in_hse06_ev": 3.85, "above_valence_edge_in_r2scan_ev": 1.48}, {"charges": "0/−1", "above_valence_edge_in_hse06_ev": 2.97, "below_conduction_edge_in_hse06_ev": 2.64, "above_valence_edge_in_r2scan_ev": 2.53}, {"charges": "−1/−2", "above_valence_edge_in_hse06_ev": 4.2, "below_conduction_edge_in_hse06_ev": 1.41, "above_valence_edge_in_r2scan_ev": 3.46}], "vertical_levels": [{"from_charge": "+1", "to_charge": "0", "above_valence_edge_in_hse06_ev": 2.79, "below_conduction_edge_in_hse06_ev": 2.82}, {"from_charge": "0", "to_charge": "+1", "above_valence_edge_in_hse06_ev": 0.8, "below_conduction_edge_in_hse06_ev": 4.81}, {"from_charge": "0", "to_charge": "−1", "above_valence_edge_in_hse06_ev": 4.52, "below_conduction_edge_in_hse06_ev": 1.09}, {"from_charge": "−1", "to_charge": "0", "above_valence_edge_in_hse06_ev": 1.55, "below_conduction_edge_in_hse06_ev": 4.06}, {"from_charge": "−1", "to_charge": "−2", "above_valence_edge_in_hse06_ev": 5.43, "below_conduction_edge_in_hse06_ev": 0.19}, {"from_charge": "−2", "to_charge": "−1", "above_valence_edge_in_hse06_ev": 2.98, "below_conduction_edge_in_hse06_ev": 2.63}], "u_by_charge_in_hse06_ev": {"0": 1.21, "−1": 1.23}, "states_in_hse06": [{"charge": "+1", "unpaired_electrons": 0, "lowest_of_the_charges_tried_at_fermi_levels": "below 1.76 eV", "formation_energy_in_r2scan_ev": 1.99, "correction_included_in_hse06_ev": -0.11, "bonds_of_the_added_V": "O at 1.68, O at 1.74, O at 1.84, O at 1.90, O at 1.90, O at 2.60 Å", "unpaired_electrons_tried_in_either_method": [0], "starts": {"HSE06": 1, "r²SCAN": 7}, "largest_force_ev_per_angstrom": 0.044, "relaxed_positions_of_atoms_that_moved_over_0.15_angstrom": {"O47": [7.02, 5.17, 8.47], "O59": [8.77, 6.67, 7.39], "O75": [0.49, 5.68, 3.76], "O76": [0.15, 5.81, 7.52], "O84": [4.98, 3.69, 10.54], "O97": [11.24, 7.46, 5.43], "O100": [10.04, 9.23, 6.7], "V108": [10.25, 7.38, 7.05]}}, {"charge": "0", "unpaired_electrons": 1, "carriers": "on or beside the defect", "lowest_of_the_charges_tried_at_fermi_levels": "above 1.76 eV and below 2.97 eV", "formation_energy_in_r2scan_ev": 3.47, "bonds_of_the_added_V": "O at 1.73, O at 1.83, O at 1.92, O at 1.96, O at 1.99, O at 2.55 Å", "atoms_with_most_spin": [{"atom": "V108", "spin": 0.97}], "other_minima": [{"uncorrected_energy_over_this_in_hse06_ev": 0.28, "unpaired_electrons": 1}], "unpaired_electrons_tried_in_either_method": [1], "starts": {"HSE06": 2, "r²SCAN": 6}, "largest_force_ev_per_angstrom": 0.025, "relaxed_positions_of_atoms_that_moved_over_0.15_angstrom": {"O47": [6.98, 5.14, 8.5], "O59": [8.65, 6.64, 7.41], "O84": [4.98, 3.65, 10.56], "O97": [11.27, 7.45, 5.38], "V108": [10.19, 7.33, 7.02]}}, {"charge": "−1", "unpaired_electrons": 2, "carriers": "on or beside the defect", "lowest_of_the_charges_tried_at_fermi_levels": "above 2.97 eV and below 4.20 eV", "formation_energy_in_r2scan_ev": 5.99, "correction_included_in_hse06_ev": 0.26, "bonds_of_the_added_V": "O at 1.88, O at 1.93, O at 1.94, O at 1.98, O at 2.25, O at 2.48 Å", "atoms_with_most_spin": [{"atom": "V108", "spin": 1.83}], "unpaired_electrons_tried_in_either_method": [0, 2], "starts": {"HSE06": 2, "r²SCAN": 12}, "largest_force_ev_per_angstrom": 0.019, "relaxed_positions_of_atoms_that_moved_over_0.15_angstrom": {"O61": [10.54, 7.97, 8.51], "O76": [0.36, 5.54, 7.51], "O91": [0.87, 11.01, 4.79], "O97": [11.3, 7.46, 5.42], "O100": [10.44, 9.88, 6.34], "V108": [10.17, 6.89, 6.94]}}, {"charge": "−2", "unpaired_electrons": 3, "carriers": "on or beside the defect", "lowest_of_the_charges_tried_at_fermi_levels": "above 4.20 eV", "formation_energy_in_r2scan_ev": 9.45, "correction_included_in_hse06_ev": 0.69, "bonds_of_the_added_V": "O at 2.06, O at 2.08, O at 2.08, O at 2.11, O at 2.20, O at 2.28 Å", "atoms_with_most_spin": [{"atom": "V108", "spin": 2.63}], "other_minima": [{"uncorrected_energy_over_this_in_hse06_ev": 0.35, "unpaired_electrons": 3}], "unpaired_electrons_tried_in_either_method": [1, 3], "starts": {"HSE06": 3, "r²SCAN": 10}, "largest_force_ev_per_angstrom": 0.021, "relaxed_positions_of_atoms_that_moved_over_0.15_angstrom": {"Hf16": [-0.3, 9.7, 8.51], "O44": [1.55, 3.63, 9.18], "O47": [6.66, 5.12, 9.03], "O54": [10.81, 1.35, 7.43], "O59": [8.35, 6.19, 7.73], "O61": [10.52, 7.99, 8.54], "O76": [0.43, 5.46, 7.51], "O87": [9.79, 2.18, 5.16], "O91": [0.88, 10.99, 4.75], "O100": [10.46, 9.9, 6.31], "V108": [10.07, 6.88, 6.83]}}]}